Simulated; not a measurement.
{"formula": "AgPdRhO4", "space_group": "Imma", "property": "surface energy and band edges", "of": {"face": "(1 1 0)", "terminations": ["2 O, with PdRh at 0.18 Å beneath it as cut", "Ag, with 2 O at 0.92 Å beneath it as cut"]}, "method": {"name": "r²SCAN on a slab, with HSE06 for the band edges that are marked so", "program": "dft", "known_error": "In our tests on ten faces, ionisation energies were on average 0.4 eV off in HSE06 and 0.8 in r²SCAN, and up to 1.1 and 1.7 too low (MgO), and seven faces' affinities 0.3 and 0.4 eV off on average, and up to 0.9 and 1.2; the surface energy is untested."}, "notes": ["The band edges given are the crystal's own.", "The surface stress is rough: in our test on one face of a metal, it went from 0.8 to 1.9 N/m with the mesh and the thickness.", "The cut breaks 5.1 Ag–O (2.22 to 2.23 Å), 5.1 Pd–O (2.05 Å) and 5.1 Rh–O (2.04 Å) bonds per nm², for the two new faces together.", "The slab's two sides differ, so its energy and stress are their means, and any pair of numbers is in the order of the terminations.", "The slab is bare and stoichiometric. A learned potential (PET-OMat) chose its cut and starting positions, from which r²SCAN relaxed it, with its middle held. A reconstruction may have been missed.", "The remaining notes are on the crystal's structure and ground state.", "r²SCAN puts Cu's and Ag's filled d levels too high, so such a compound's gap is typically 0.8 to 1.5 eV too narrow, and can close."], "caution": "Some of these results are doubtful; see the notes after them.", "values": {"mean_surface_energy_J_per_m2": 1.28, "ionisation_energy_eV": [5.59, 4.69], "electron_affinity_eV": [5.32, 4.42], "ionisation_energy_hse06_eV": [6.31, 5.25], "electron_affinity_hse06_eV": [5.1, 4.04], "work_function_eV": [5.47, 4.58], "mean_tensile_surface_stress_averaged_over_directions_N_per_m": 0.3, "outer_atoms_move_out_from_slab_middle_A": [{"O": -0.15}, {"Ag": -0.43}]}, "structure": {"cell": {"a": 6.246, "b": 6.291, "c": 8.769}, "sites": [["Ag", "4e", 0, 0.25, 0.6283], ["Pd", "4a", 0, 0, 0], ["Rh", "4c", 0.25, 0.25, 0.25], ["O", "8h", 0, 0.0427, 0.2299], ["O", "8i", 0.2096, 0.25, 0.0187]], "relaxed_in": "r²SCAN", "starting_structure": "a calculated one from the Alexandria database", "slab": {"atoms": 70, "thickness_A": 22.2, "surface_cell": {"a": 6.23, "b": 6.23, "gamma": 89.4}}}, "ground_state": {"method": "r²SCAN", "program": "dft", "energy_above_hull_meV_per_atom": 43, "magnetic_order": "none"}, "notes_on_the_results": {"notes": ["The slab has no gap, because its faces have states of their own or charge passes between them. Moments or a larger reconstruction could open a gap and lower the energy.", "The band edges in HSE06 rest on its gap for the crystal, of 1.21 eV. In our tests on eight semiconductors of Ru or Ir, HSE06's gaps were 0.3 eV wider than measured on average, and r²SCAN's were the nearer in six.", "HSE06 was run on a mesh that is coarse for a slab with no gap, so its band edges are less sure.", "The surface stress isn't converged with thickness: a thinner slab gives 0.5 N/m.", "Another cut of this face gives 1.27 J/m²."]}, "run_times": {"this_property": ["The learned potential PET-OMat, first guess at the structure, which DFT may not use (14 atoms): 9 s on 4 vCPUs (AMD EPYC).", "The learned potential PET-OMat, screening and relaxations of candidate slabs, 3 runs (at most 128 atoms): from 2.0 min (1 face) to 11 min (12 faces) on 16 vCPUs, summing to 16 min.", "r²SCAN single point, 29 runs: from 17 s (28 atoms, 120 k-points) to 7.3 min (140 atoms, 49 k-points, cell with vacuum) on 16 vCPUs, summing to 57 min.", "r²SCAN single point, 4 runs: from 12 s (14 atoms, 175 k-points) to 87 s (42 atoms, 16 k-points, cell with vacuum) on 4 vCPUs (Intel Xeon), summing to 2.3 min.", "r²SCAN relaxation in a fixed cell, 15 runs (cell with vacuum): from 33 s (42 atoms, 16 k-points, 7 steps) to 7.4 min (140 atoms, 25 k-points, 5 steps) on 16 vCPUs, summing to 39 min.", "HSE06 single point with band energies (14 atoms, 108 k-points, bands at 4 k-points): 22 s on 16 vCPUs (AMD EPYC).", "r²SCAN single point with band energies, 2 runs (14 atoms, bands at 1 k-point): 10 s (108 k-points) and 10 s (5×5×5 k-mesh) on 4 vCPUs (Intel Xeon).", "r²SCAN single point with band energies (140 atoms, 49 k-points, bands at 16 k-points, cell with vacuum): 7.6 min on 16 vCPUs (AMD EPYC).", "HSE06 single point, 5 runs (cell with vacuum): from 3.0 min (42 atoms, 16 k-points) to 11 min (84 atoms, 9 k-points) on 16 vCPUs, summing to 32 min.", "Together these used 41 vCPU-hours.", "These runs were for 6 cuts of its faces together."]}}